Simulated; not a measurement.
{"material": "amorphous Al₅₁Hf₂₄Si₁₆Nb₉ oxide", "family": "amorphous high-κ oxides", "design": {"base": "Al", "second": "Si", "second_percent": 16, "third": "Hf", "third_percent": 24, "fourth": "Nb", "fourth_percent": 9, "nitrogen": 0}, "nominal_atomic_percent": {"Al": 18.28, "Hf": 8.6, "Nb": 3.23, "O": 64.16, "Si": 5.73}, "method": "One cell of this glass, which learned potentials quenched from the melt and DFT then relaxed. One cell's values scatter about the glass's. Springs kept the hot anions from pairing. So fast a quench leaves more disorder than a real glass has, and the composition may really crystallise or unmix. VASP then calculated the cells in r²SCAN+rVV10 at one k-point, without spin. A cell counts as relaxed if no force is over 0.15 eV/Å. A learned potential proposes how the ions follow a strain or a field, and directions in which it slides are pinned. That can leave one cell's modulus a fifth too high. The moduli are Voigt's averages, an upper bound. Neighbours are counted within 1.32 times the cation's usual distance to its three nearest anions, and their means are over the cations. The mean bond length averages each kind of bond's median. The formation energy is from the elements' crystals and molecules, whose runs had their own cutoff and k-meshes, with no correction. The electrons' responses are plain r²SCAN's. The spectrum is of independent electrons on a finer mesh, with the empty bands raised by HSE06's shift. Tauc's line is fitted where α is 30,000 to 200,000 per cm, and no gap is given where it ends well below the cells' lowest transitions. The index is at 633 nm, from ε∞ in a finite field, with that spectrum's dispersion.", "check_against_measurements": {"summary": "Against measurements on dense films and bulk glasses of oxides and oxynitrides, this method's mean error, and its root-mean-square error in a change, were: density 1% low and 5% (45 cases); Young's modulus 18% low and 21% (29 cases); index 1% high and 3% (34 cases); dielectric constant κ 3% low and 37% (76 cases); Tauc gap 13% low and 23% (31 cases, and 1 with no value). Over amorphous materials of all sorts, they were 1% high and 2% for 50 bond lengths, and 1% high and 13% for 53 coordination numbers. No formation energy or thermal conductivity was compared.", "properties": {"density": {"bar": "met", "least_change_taken_as_resolved": "12%"}, "Young's modulus": {"bar": "missed, with an error in a change of 21% (23% among films), against a bar of 11% and 64% for predicting no change", "least_change_taken_as_resolved": "26%"}, "refractive index": {"bar": "missed, with an error in a change of 4.1% among films, against a bar of 3.5% and 19% for predicting no change", "least_change_taken_as_resolved": "7%"}, "dielectric constant κ": {"bar": "missed, with an error in a change of 37% (45% among films), against a bar of 15% and 90% for predicting no change", "least_change_taken_as_resolved": "57%"}, "Tauc gap": {"bar": "missed, with an error in a change of 23%, against a bar of 9% and 39% for predicting no change", "least_change_taken_as_resolved": "26%"}, "mean bond length": {"bar": "missed, with an error in a change of 2.7% among films, against a bar of 2% and 22% for predicting no change", "least_change_taken_as_resolved": "4%"}, "mean coordination number": {"bar": "missed, with an error in a change of 13% (15% among films), against a bar of 10% and 69% for predicting no change", "least_change_taken_as_resolved": "17%"}}}, "atoms_in_the_cell": {"Al": 18, "Hf": 8, "Nb": 4, "O": 65, "Si": 6}, "density_g_per_cm3": 4.863, "youngs_modulus_gpa": 125.651, "mean_coordination": 5.056, "mean_bond_length_angstrom": 1.892, "formation_energy_ev_per_atom": -3.228, "static_dielectric_constant": 11.555, "refractive_index": 1.832, "tauc_gap_ev": 4.232, "bulk_modulus_gpa": 93.445, "shear_modulus_gpa": 49.24, "electronic_dielectric_constant": 3.273, "hse06_gap_between_levels_at_gamma_ev": 4.514, "failures": [], "structure_from_the_learned_potential": {"cubic_cell_side_angstrom": 10.634, "positions_angstrom": {"Al": [[0.52, 6.189, 4.819], [8.452, 2.598, 2.417], [1.532, 8.701, 4.716], [9.367, 7.744, 0.315], [8.814, 0.58, 6.157], [8.815, 5.105, 1.692], [3.995, 9.77, 4.808], [6.732, 1.866, 7.703], [8.464, 3.478, 9.512], [1.368, 7.325, 7.614], [9.737, 8.862, 7.953], [5.027, 9.717, 7.548], [10.37, 5.718, 9.182], [4.014, 8.233, 2.294], [9.764, 8.192, 3.104], [6.964, 6.229, 9.951], [3.853, 3.416, 7.293], [6.136, 4.828, 7.871]], "Hf": [[8.54, 3.795, 5.395], [4.933, 4.857, 1.295], [3.237, 5.694, 9.266], [6.804, 7.214, 2.702], [3.207, 9.434, 10.023], [0.259, 2.908, 0.703], [8.785, 0.424, 9.729], [0.723, 3.231, 8.109]], "Nb": [[5.105, 2.453, 4.172], [1.402, 6.317, 1.442], [6.876, 10.35, 3.509], [7.891, 6.795, 6.309]], "O": [[9.266, 8.996, 9.687], [6.88, 6.626, 8.037], [6.927, 5.405, 1.535], [0.731, 6.985, 3.189], [6.816, 2.817, 4.58], [0.883, 9.196, 7.569], [10.182, 2.262, 2.717], [1.463, 5.541, 8.127], [6.979, 7.815, 0.359], [1.245, 1.247, 7.552], [0.422, 6.915, 10.617], [7.089, 10.374, 10.634], [10.502, 3.339, 6.018], [2.85, 5.27, 0.769], [7.221, 4.808, 6.416], [2.712, 7.607, 8.903], [2.199, 3.568, 6.601], [9.958, 0.71, 0.772], [2.582, 7.852, 1.266], [7.351, 1.248, 2.518], [0.686, 4.291, 9.969], [9.514, 4.362, 8.3], [5.274, 8.944, 9.135], [4.848, 8.968, 6.027], [10.444, 8.812, 4.546], [10.231, 8.868, 1.521], [5.56, 3.113, 7.716], [4.714, 9.17, 0.84], [9.468, 5.868, 5.444], [5.079, 6.024, 10.163], [7.028, 4.521, 9.396], [4.573, 3.736, 2.966], [9.225, 10.61, 7.762], [7.499, 10.522, 5.159], [8.553, 8.435, 6.652], [8.078, 8.979, 2.999], [9.963, 0.851, 4.875], [7.013, 6.94, 4.68], [8.152, 2.162, 6.609], [10.09, 2.202, 9.499], [8.814, 6.121, 10.324], [3.823, 0.735, 10.122], [6.145, 0.33, 7.453], [1.487, 10.036, 0.12], [0.947, 0.088, 2.753], [0.041, 4.828, 1.687], [1.604, 2.11, 4.338], [4.328, 5.167, 7.671], [4.833, 6.647, 2.399], [10.246, 7.138, 8.076], [8.675, 3.415, 0.792], [4.907, 0.49, 3.98], [5.598, 8.876, 3.147], [2.948, 3.121, 8.921], [1.549, 7.253, 5.821], [8.513, 4.14, 3.316], [1.362, 4.749, 4.373], [2.287, 10.154, 5.594], [3.036, 8.768, 3.705], [2.1, 2.294, 0.669], [8.893, 6.862, 2.176], [4.184, 2.656, 5.677], [7.596, 1.968, 9.221], [3.261, 10.119, 7.984], [4.617, 3.184, 0.265]], "Si": [[6.093, 9.145, 10.53], [0.352, 1.261, 3.735], [3.421, 2.267, 10.332], [1.331, 3.433, 5.249], [0.417, 10.258, 1.27], [1.871, 10.469, 7.187]]}}, "structure_relaxed_by_dft": {"cubic_cell_side_angstrom": 10.605, "positions_angstrom": {"Al": [[0.513, 6.155, 4.798], [8.461, 2.582, 2.38], [1.521, 8.686, 4.696], [9.302, 7.73, 0.319], [8.82, 0.577, 6.11], [8.776, 5.104, 1.666], [4.014, 9.698, 4.78], [6.723, 1.848, 7.653], [8.42, 3.491, 9.495], [1.361, 7.296, 7.585], [9.713, 8.845, 7.927], [5.007, 9.662, 7.545], [10.346, 5.704, 9.17], [3.992, 8.211, 2.284], [9.72, 8.187, 3.099], [6.912, 6.223, 9.938], [3.853, 3.389, 7.275], [6.11, 4.82, 7.861]], "Hf": [[8.515, 3.796, 5.363], [4.909, 4.839, 1.315], [3.199, 5.645, 9.253], [6.77, 7.188, 2.718], [3.193, 9.361, 10.033], [0.287, 2.904, 0.689], [8.775, 0.433, 9.689], [0.727, 3.221, 8.07]], "Nb": [[5.052, 2.444, 4.162], [1.378, 6.314, 1.443], [6.839, 10.329, 3.5], [7.86, 6.78, 6.315]], "O": [[9.218, 8.973, 9.652], [6.853, 6.631, 8.043], [6.896, 5.374, 1.548], [0.727, 6.989, 3.188], [6.728, 2.903, 4.605], [0.881, 9.158, 7.542], [10.204, 2.284, 2.681], [1.448, 5.518, 8.078], [6.986, 7.803, 0.378], [1.267, 1.248, 7.501], [0.407, 6.907, 10.578], [7.082, 10.375, 0.028], [10.484, 3.339, 5.992], [2.829, 5.263, 0.799], [7.239, 4.803, 6.449], [2.692, 7.564, 8.875], [2.213, 3.586, 6.572], [9.897, 0.708, 0.793], [2.578, 7.881, 1.198], [7.316, 1.287, 2.554], [0.73, 4.296, 9.937], [9.487, 4.346, 8.301], [5.27, 8.902, 9.133], [4.843, 8.904, 6.024], [10.412, 8.853, 4.514], [10.202, 8.834, 1.512], [5.56, 3.1, 7.687], [4.723, 9.155, 0.871], [9.444, 5.853, 5.413], [5.035, 6.028, 10.157], [6.978, 4.516, 9.396], [4.487, 3.731, 2.97], [9.227, 10.595, 7.721], [7.487, 10.489, 5.141], [8.545, 8.419, 6.619], [8.037, 8.96, 2.966], [9.946, 0.883, 4.821], [6.98, 6.88, 4.679], [8.13, 2.15, 6.55], [10.112, 2.18, 9.472], [8.776, 6.08, 10.339], [3.821, 0.7, 10.128], [6.133, 0.303, 7.462], [1.432, 10.024, 0.032], [0.991, 0.095, 2.702], [0.04, 4.847, 1.669], [1.64, 2.1, 4.319], [4.309, 5.147, 7.662], [4.797, 6.628, 2.393], [10.202, 7.112, 8.054], [8.674, 3.413, 0.77], [4.889, 0.48, 3.966], [5.556, 8.835, 3.197], [2.942, 3.093, 8.899], [1.529, 7.232, 5.79], [8.511, 4.111, 3.291], [1.371, 4.733, 4.327], [2.306, 10.111, 5.58], [3.009, 8.732, 3.682], [2.12, 2.282, 0.697], [8.858, 6.84, 2.204], [4.152, 2.568, 5.692], [7.602, 1.971, 9.164], [3.257, 10.06, 7.987], [4.617, 3.18, 0.253]], "Si": [[6.091, 9.139, 10.521], [0.391, 1.262, 3.692], [3.427, 2.236, 10.31], [1.347, 3.424, 5.224], [0.414, 10.226, 1.237], [1.883, 10.428, 7.171]]}}, "run_times": ["melt and quench on the learned potential PET-MAD-S 1.6 (with VASP's single points, to correct its pressure), 6 runs (101 to 103 atoms): 5,442 to 5,612 s each on 4 vCPUs (AMD EPYC).", "r²SCAN+rVV10 relaxation in VASP, 6 runs (101 to 103 atoms): 413 to 745 s each on 16 vCPUs (AMD EPYC).", "r²SCAN response to a field in VASP, 4 runs (101 to 103 atoms): 1,507 to 1,905 s each on 16 vCPUs (AMD EPYC).", "r²SCAN+rVV10 force constants in VASP, 4 runs (101 to 103 atoms): 520 to 906 s each on 16 vCPUs (AMD EPYC).", "r²SCAN+rVV10 elastic constants in VASP, 6 runs (101 to 103 atoms): 662 to 1,101 s each on 16 vCPUs (AMD EPYC, Intel Xeon).", "HSE06 levels in VASP, 4 runs (101 to 103 atoms): 131 to 252 s each on 16 vCPUs (AMD EPYC, Intel Xeon).", "r²SCAN optical spectrum in VASP, 4 runs (101 to 103 atoms): 491 to 1,506 s each on 16 vCPUs (AMD EPYC, Intel Xeon)."]}